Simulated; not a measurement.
{"formula": "Na2FeAtO6", "space_group": "P2_1/c", "property": "orbital make-up of the electronic states", "method": {"name": "r²SCAN+U (U = 2.5 eV on Fe), with Löwdin's projections of the states", "program": "our DFT code", "known_error": "In our tests on eleven compounds of Cr to Ni, VASP's U, which acts on other orbitals than our DFT code's, gave the d states 1 to 9 points more of the valence edge, in one made the lowest empty state another band's, and moved the d states' centre up by up to 0.4 eV and the anion's p down by up to 0.6 in the five where those were compared, while another choice of orbitals often changes a share by 10 to 60% of itself."}, "notes": ["Our DFT code projects the states on free atoms' orbitals, made orthogonal by Löwdin's method, and our own script averages over energy, so counts and shares are approximate.", "A shell's centre is the mean energy of the middle 80% of its filled states, over all its element's atoms, and its marks are the means around their 10% and 90% points. Its count includes its share of the bonds, so a formally empty shell has one too.", "What a shell has below the lowest energy that is counted, as in the 2s bands of N, O and F, is left out, so its count can be short.", "Energies are from the valence-band top, and states are counted down to −12 eV. A shell may have gaps between its marks, so its centre is a mean and needn't be a level. Weight in a distant band can pull a mark far out, and the centre too.", "The U lowers the filled states of the shell that it acts on and raises the empty ones, so these figures depend on its size.", "The shares of the highest filled and the lowest empty state are means over any states that are degenerate with them. Those within 0.3 eV can differ, since a flatter band nearby can outweigh that state.", "The rest of the states lies in shells that aren't named, such as most elements' outer s, or in no orbital, as between the atoms. Most metals' empty p shells aren't projected on, so their neighbours' counts and shares take in part of that weight.", "These states are calculated without spin–orbit coupling, which would split At 6p.", "The remaining notes are on the crystal's structure and ground state.", "Nearly all the compounds of At from which the hull is built are copies of like elements' compounds, so a missing competing phase is likelier than usual.", "Spin–orbit coupling, left out unless a result names it, is strong in At. In our r²SCAN tests it raised four astatides' formation energies by 0.2 eV per At atom, lowered KAtF₄'s by as much, and narrowed the astatides' gaps by up to 0.9 eV.", "In our tests on oxides, the gap in r²SCAN with a U missed measured ones by 0.5 eV on average, and was about as often too wide as too narrow.", "r²SCAN+U can choose the wrong magnetic order, or give one to a crystal that really has none."], "caution": "The crystal's structure or ground state is in some doubt; see the notes after the results.", "structure": {"cell": {"a": 5.448, "b": 5.519, "c": 9.468, "beta": 124.92}, "sites": [["Na", "4e", 0.239, 0.0415, 0.7485], ["Fe", "2a", 0, 0, 0], ["At", "2d", 0.5, 0, 0.5], ["O", "4e", 0.1586, 0.2072, 0.4551], ["O", "4e", 0.2504, 0.7052, 0.4538], ["O", "4e", 0.3387, 0.0248, 0.2498]], "relaxed_in": "r²SCAN+U (U = 2.5 eV on Fe)", "starting_structure": "a guess, made by putting other elements into another crystal's structure, with its cell estimated from like compounds, by learned potentials and a fit to DFT's volumes"}, "values": {"filled_shells": {"Fe 3d": {"electrons_per_atom": 5.6, "centre_eV": -5.65, "lower_mark_eV": -7.1, "upper_mark_eV": -1.9}, "At 6p": {"electrons_per_atom": 1.5, "centre_eV": -5.79, "lower_mark_eV": -7.0, "upper_mark_eV": -3.0}, "O 2p": {"electrons_per_atom": 5.0, "centre_eV": -2.1, "lower_mark_eV": -5.5, "upper_mark_eV": -0.6}}, "shares_within_0.3_eV_of_the_valence_band_top_percent": {"O 2p": 89, "Fe 3d": 8, "the rest": 2}, "shares_within_0.3_eV_of_the_conduction_band_bottom_percent": {"O 2p": 60, "Fe 3d": 20, "the rest": 20}, "shares_of_the_highest_filled_state_percent": {"O 2p": 81, "Fe 3d": 16, "the rest": 3}, "shares_of_the_lowest_empty_state_percent": {"O 2p": 58, "Fe 3d": 24, "the rest": 18}}, "ground_state": {"method": "r²SCAN+U", "program": "our DFT code", "energy_above_hull_meV_per_atom": 66, "magnetic_order": "antiferromagnetic"}, "notes_on_the_results": {"notes": ["The remaining notes are on the crystal's structure and ground state.", "The ground state's band edges weren't searched for again with spin–orbit coupling, so its gap with that may be too wide."]}, "run_times": {"this_property": ["Our DFT code, r²SCAN+U single point with density of states (40 atoms, 4×4×4 k-mesh, 7×7×7 k-mesh for the density of states, spin-polarised): 3.6 min on 16 vCPUs (Intel Xeon)."]}}